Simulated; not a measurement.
{"material": "amorphous Al₅₇B₂₂Ge₁₆Ti₅ oxide", "nominal_atomic_percent": {"Al": 21.88, "B": 8.45, "Ge": 6.14, "O": 61.61, "Ti": 1.92}, "how_its_cells_were_made": "The learned potential PET-MAD-S 1.6 cooled 6 melts of about 99 atoms (starting temperature 3400 to 3800 K) at 93 to 100 K/ps, with its pressure corrected to DFT's, to 45% of their starting temperature, and then to 300 K in a few ps. VASP, in r²SCAN+rVV10 without spin, then relaxed each glass's atoms and volume at 0 K. Springs kept the hot anions from pairing. So fast a quench leaves more disorder than a real glass has, and the composition may really crystallise or unmix.", "cell": "Number 3 of 6. One cell's values scatter about the glass's.", "atoms_in_the_cell": {"Al": 22, "B": 8, "Ge": 6, "O": 61, "Ti": 2}, "structure": {"method": "A learned potential's quench, last relaxed in r²SCAN+rVV10 by our DFT code.", "cubic_cell_side_angstrom": 10.436, "positions_angstrom": {"Al": [[2.7, 9.38, 9.2], [0.6, 8.41, 4.93], [5.34, 2.48, 6.57], [3.62, 3.68, 9.12], [7.32, 1.64, 0.58], [6.87, 2.84, 3.64], [9.78, 3.16, 4.44], [10.4, 2.77, 8.74], [5.54, 8.27, 9.02], [10.41, 0.02, 0.3], [0.58, 0.45, 7.59], [3.16, 6.28, 8.32], [8.28, 4.44, 7.25], [7.99, 6.25, 10.16], [0.46, 7.69, 0.02], [5.81, 9.91, 6.2], [1.9, 3.54, 6.54], [6.01, 5.27, 8.13], [4.19, 0.28, 1.03], [7.77, 8.74, 4.32], [6.88, 6.11, 2.64], [8.51, 4.13, 2.06]], "B": [[6.03, 0.18, 3.22], [8.56, 9.45, 1.35], [9.99, 0.21, 5.06], [7.11, 7.28, 6.72], [2.65, 2.71, 1.38], [4.22, 3.47, 4.73], [3.45, 7.68, 6.02], [1.44, 7.13, 2.62]], "Ge": [[1.97, 10.1, 2.51], [0.31, 5.43, 8.94], [1.98, 4.45, 3.45], [9.02, 5.85, 4.8], [5.99, 8.46, 1.38], [8.09, 1.18, 7.73]], "O": [[3.58, 6.49, 6.61], [1.12, 3.75, 4.9], [7.82, 6.95, 3.93], [9.73, 4.89, 3.35], [8.58, 2.7, 3.24], [8.72, 4.18, 5.49], [1.19, 8.42, 3.2], [8.51, 0.31, 0.92], [0.58, 0.45, 1.88], [4.42, 0.73, 6.14], [1.03, 2.22, 7.33], [3.56, 0.4, 9.69], [6.45, 1.38, 2.81], [3.12, 1.5, 1.83], [8.81, 2.77, 7.89], [5.51, 7.08, 2.27], [5.33, 9.38, 0.06], [7.23, 1.1, 9.25], [6.74, 7.52, 10.22], [5.53, 1.44, 0.43], [7.91, 6.22, 6.44], [1.65, 3.39, 2.13], [3.0, 9.37, 1.34], [9.6, 8.77, 0.83], [3.71, 4.15, 3.69], [9.63, 6.68, 9.67], [6.37, 3.98, 7.01], [1.08, 9.22, 9.86], [7.17, 8.48, 6.07], [9.36, 9.53, 4.45], [10.23, 6.95, 5.31], [1.57, 6.64, 9.1], [5.71, 9.73, 8.02], [9.28, 10.42, 7.4], [3.08, 3.26, 0.22], [2.41, 4.43, 8.0], [3.75, 7.95, 8.92], [4.51, 5.24, 9.03], [2.64, 0.11, 4.07], [0.27, 4.0, 9.91], [10.13, 4.84, 7.45], [4.66, 2.45, 8.3], [4.39, 8.71, 5.85], [9.77, 1.51, 5.08], [0.69, 10.12, 5.72], [6.13, 7.06, 7.7], [2.23, 8.2, 5.64], [7.59, 5.14, 8.88], [0.11, 1.12, 9.36], [1.94, 6.19, 3.5], [6.46, 10.0, 4.4], [1.19, 6.87, 1.35], [5.48, 2.9, 4.77], [5.21, 9.9, 2.41], [8.07, 3.15, 0.71], [3.59, 3.26, 5.94], [8.09, 5.8, 1.38], [2.18, 10.08, 7.62], [7.61, 8.9, 2.21], [6.81, 4.45, 3.02], [6.76, 1.2, 6.58]], "Ti": [[5.26, 0.86, 9.09], [2.94, 10.11, 5.8]]}}, "density": {"method": "The volume that VASP's r²SCAN+rVV10 gave after the learned potential's quench.", "known_error": "It was 4% from the measured density (root mean square) in 45 oxide glasses and dense films.", "g_per_cm3": 3.2}, "thermal_conductivity": {"method": "Calculated by the harmonic theory of Allen and Feldman, in r²SCAN+rVV10 without spin, by our plane-wave PAW DFT code. That relaxed the cell's atoms again at its volume, to 0.003 eV/Å, and found its force constants by perturbation theory, at 500 eV and Γ. They were interpolated to 4×4×4 wavevectors, with the long-ranged forces of the Born charges. A mode's diffusivity sums its couplings to the others by the heat flux, and we gave that sum's delta function a Gaussian's standard deviation of 1.5 meV, which is four spacings of the lower half of the modes. The modes have Bose–Einstein statistics, and the structure is frozen at every temperature. Anharmonicity, the long free paths of sound waves, any electrons' heat and a film's interfaces are left out.", "known_error": "It usually reads low, and it failed its check on films. For about 55 bulk oxide glasses at room temperature, it gave a median 0.8 of the measured value, and 0.65 to 1.1 for eight in ten. About a quarter of those were measured as diffusivities, which we multiplied by our own heat capacities. For 19 oxide and nitride films the median was 0.8 too, but that range was 0.5 to 1.6, and it predicted the changes between one laboratory's films no better than assuming none. In–Zn and In–Ga–Zn oxides read 0.45 to 0.75, and no oxide of Hf or Zr could be checked. Other temperatures are nearly unchecked, and the cold values can be much lower still, as Si₃N₄'s was at 100 K.", "at_300_k_w_per_m_k": 1.03, "along_x_y_and_z_at_300_k_w_per_m_k": [0.994, 1.12, 0.985], "by_temperature_w_per_m_k": {"100 K": 0.457, "150 K": 0.676, "200 K": 0.835, "250 K": 0.949, "300 K": 1.03, "400 K": 1.14, "500 K": 1.2, "600 K": 1.24}}, "dielectric_response": {"method": "Perturbation theory in r²SCAN+rVV10 by our DFT code, on a shifted 2×2×2 mesh, with the ions' part from the harmonic modes at Γ. One soft mode can dominate that part in a cell.", "known_error": "These weren't themselves checked against measurements. In 356 oxide cells both constants were a median 2% above those of a method in VASP, whose static constant erred by about 25% against measured oxides. That one was 1.6 to 1.8 times too high for five of nine films with much La or Zr, and only 0.4 to 0.6 of the four highest measured constants, those of Nb₂O₅, SrTa₂O₆, LaLuO₃ and a bismuth borate.", "electronic_dielectric_constant": 2.83, "static_dielectric_constant": 7.93, "mean_born_charges_e": {"Al": 2.85, "B": 2.21, "Ge": 3.39, "O": -1.78, "Ti": 4.05}}, "run_times": ["r²SCAN+rVV10 relaxation, perturbation theory with a field and Allen–Feldman sums in our DFT code (99 atoms): 321 s on 16 vCPUs (AMD EPYC)."]}